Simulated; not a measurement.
{"formula": "Mg2HgCdS4", "space_group": "I-42m", "property": "point defect", "of": {"defect": "In on Cd's site"}, "method": {"name": "HSE06 supercell at one k-point, with the atoms held where r²SCAN left them after a search in PBEsol, and corrected for its size", "program": "VASP 6.6.1, with our DFT code for the band gap and the permittivities, and pydefect 0.10.1 for the correction"}, "notes": ["Charges from +1 to −1 were calculated, in a supercell of 48 atoms whose images lie 10.8 Å apart. There, at one mean-value k-point, away from Γ, VASP relaxed twelve defect structures with PBEsol, and then, with r²SCAN, the best at each charge that the defect held. A relaxation stops, often at its first step in the second functional, once it is predicted to gain under 4 meV more in the first or 8 meV in the second, and that gain is counted. One that runs out of steps may have up to 50 meV left. The size correction (after Kumagai and Oba) uses a static permittivity of 8.8 to 9.6 by axis.", "Only the nearest neighbours are listed, so longer bonds may be left out.", "The remaining notes are on the crystal's structure and ground state.", "The gap in r²SCAN is typically 20 to 30% too narrow, by our tests."], "caution": "Some of these results are doubtful; see the notes after them.", "structure": {"cell": {"a": 5.799, "c": 11.475}, "sites": [["Mg", "4d", 0, 0.5, 0.25], ["Hg", "2a", 0, 0, 0], ["Cd", "2b", 0, 0, 0.5], ["S", "8i", 0.2479, 0.2479, 0.3673]], "relaxed_in": "r²SCAN", "starting_structure": "a calculated one from the Alexandria database"}, "values": {"host_band_gap_eV": 2.58, "stable_charges": [1, 0], "transition_levels": [{"charges": "+1/0", "above_valence_band_eV": 2.55, "below_conduction_band_eV": 0.04, "kind": "shallow donor"}]}, "ground_state": {"method": "r²SCAN", "program": "our DFT code", "energy_above_hull_meV_per_atom": 27, "magnetic_order": "none"}, "notes_on_the_results": {"notes": ["VASP then ran HSE06 on two of the defect's structures and on the perfect cell, with the atoms held. Those are the states that were stable in r²SCAN or might become so, and the hybrid hasn't tested any other charge. The valence-band top is the perfect cell's highest level, moved by r²SCAN's step from its k-point to the true top, and the gap of 2.6 eV is HSE06's by our DFT code. These values leave out spin–orbit coupling, which hardly changes the ground state's gap.", "As the Fermi level rises through the gap, the defect's charge goes from +1 to 0. (+1/0) is shallow: no deeper state of its electron was found, and a hydrogen-like model with a calculated band mass of 0.22 free-electron masses binds it by roughly 0.035 eV. No negative state was found to be stable in the gap.", "Counting from the valence-band top, the study from r²SCAN's energies, in the same gap, has (+1/0) shallow, about 0.035 eV from the conduction-band bottom by a hydrogen-like model.", "At a charge of +1, it has 4 S at 2.49 Å, where Cd had 4 S at 2.54 Å.", "A shallow level's depth isn't the hybrid's own, since the model takes its mass and permittivity from the study in r²SCAN. HSE06 often makes so wide a gap too narrow, by a few tenths of an eV or, in the widest, by over 2 eV, so levels may lie further from one edge or both than is given, and one just inside the true gap may be missed."], "on_the_method": {"known_error": "Twenty donors' levels were 0.13 eV from measured ones on average, but the eight deeper than 0.1 eV were 0.3 off and the worst 1.2."}}, "run_times": {"this_property": ["Our DFT code, r²SCAN single point (8 atoms, 75 k-points): 7 s on 4 vCPUs (AMD EPYC).", "Our DFT code, HSE06 single point with band energies (8 atoms, 75 k-points, bands at 1 k-point): 42 s on 16 vCPUs (AMD EPYC).", "Our DFT code, r²SCAN single point with band energies (8 atoms, 5×5×5 k-mesh, bands at 4 k-points): 7 s on 4 vCPUs (AMD EPYC).", "Our DFT code, r²SCAN DFPT Γ-point phonons, permittivity and Born charges with their ground state (8 atoms, 75 k-points, further k-points of its own for the field's response): 22 s on 16 vCPUs (AMD EPYC).", "pydefect, finite-size charge corrections, 19 runs: 3 to 4 s each on 4 vCPUs (AMD EPYC), summing to 70 s.", "Its runs, timed or not, include those on the perfect crystal, and the semilocal search for the defect's structures."]}}